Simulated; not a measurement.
{"formula": "CuBC4N4", "space_group": "P-43m", "property": "Seebeck coefficient against doping and temperature", "of": {"carriers": "electrons"}, "method": {"name": "Boltzmann equation at a constant relaxation time, on r²SCAN's bands with spin–orbit coupling", "program": "The DFT code and BoltzTraP2 26.3.1", "known_error": "In our only tests with gaps over 1 eV in r²SCAN, on three oxides and TiCoSb, whose gaps reach 2.2 eV, it fell short of all 14 measured coefficients, typically by a third."}, "notes": ["BoltzTraP2 interpolated the bands from 65 k-points that symmetry leaves distinct, and misses further points near the edges by about 1 meV.", "Each mass is that of one parabolic band with as many electrons and the same conductivity or Seebeck coefficient.", "While one sign of carrier conducts, the coefficient depends on how the relaxation time changes with energy, and not on its length. The second set of values has scattering in proportion to the density of states, which in doped crystals missed measurements by more, nearly always falling short, and sometimes had the wrong sign.", "Doping only moves the Fermi level in the static crystal's bands, which is crude at 10²¹ per cm³. Phonon drag and polarons are left out, and whether the crystal can be so doped or so heated isn't calculated.", "The remaining notes are on the crystal's structure and ground state.", "The gap in r²SCAN is typically 20 to 30% too narrow, by our tests."], "caution": "Some of these results are doubtful; see the notes after them.", "values": {"net_doping_per_cm3": [1e+18, 1e+19, 1e+20, 1e+21], "seebeck_coefficient_microvolt_per_K": {"300 K": [-782, -584, -386, -192], "600 K": [-856, -658, -460, -263], "900 K": [-888, -690, -491, -293]}, "seebeck_coefficient_with_scattering_by_density_of_states_microvolt_per_K": {"300 K": [-752, -554, -357, -170], "600 K": [-843, -644, -446, -253], "900 K": [-883, -685, -487, -290]}, "conductivity_over_relaxation_time_1e18_per_ohm_m_s": {"300 K": [0.0069, 0.069, 0.69, 6.5], "600 K": [0.0057, 0.057, 0.57, 5.6], "900 K": [0.0052, 0.052, 0.52, 5.1]}, "fermi_level_above_the_conduction_band_bottom_eV": {"300 K": [-0.18, -0.12, -0.06, 0.01], "600 K": [-0.41, -0.29, -0.17, -0.04], "900 K": [-0.65, -0.47, -0.29, -0.11]}, "conductivity_mass_in_electron_masses": {"300 K": [4.1, 4.1, 4.1, 4.4], "600 K": [4.9, 4.9, 4.9, 5.1], "900 K": [5.5, 5.5, 5.5, 5.5]}, "seebeck_mass_in_electron_masses": {"300 K": [9.4, 9.4, 9.3, 9.0], "600 K": [8.3, 8.3, 8.3, 8.2], "900 K": [7.1, 7.1, 7.1, 6.9]}, "highest_power_factor_over_relaxation_time_1e10_W_per_m_K2_s": {"300 K": 24, "600 K": 39, "900 K": 44}, "doping_at_that_power_factor_per_cm3": {"300 K": 1e+21, "600 K": 1e+21, "900 K": 1e+21}, "seebeck_coefficient_at_that_power_factor_microvolt_per_K": {"300 K": -192, "600 K": -263, "900 K": -293}, "gap_of_these_bands_eV": 3.39}, "structure": {"cell": {"a": 5.385}, "sites": [["Cu", "1a", 0, 0, 0], ["B", "1b", 0.5, 0.5, 0.5], ["C", "4e", 0.3303, 0.3303, 0.3303], ["N", "4e", 0.2067, 0.2067, 0.2067]], "relaxed_in": "r²SCAN", "starting_structure": "a measured one from the Crystallography Open Database"}, "ground_state": {"method": "r²SCAN", "program": "dft", "energy_above_hull_meV_per_atom": 492, "magnetic_order": "none"}, "notes_on_the_results": {"notes": ["The bands have a gap of 3.39 eV, against a gap of 3.46 eV without spin–orbit coupling.", "Within 0.3 eV of their bottom, the conduction bands have minima at a point near k = (0.17, 0.17, 0.17) (8 valleys) and at Γ (one valley, shared by 2 bands, 0.08 eV higher). Here k is in the reciprocal axes of the conventional cell. Valleys with a barrier of under 15 meV between them count as one.", "The highest power factor is sought among the dopings of 10¹⁷ to 10²¹ per cm³ that give the coefficient the carriers' own sign, and leave the Fermi level within 0.5 eV of the gap. At 300, 600 and 900 K it is still rising at one of those limits."]}, "run_times": {"this_property": ["r²SCAN+SOC single point with band energies (10 atoms, 54 k-points, bands at 19 k-points): 17 s on 4 vCPUs (AMD EPYC).", "r²SCAN+SOC single point with band energies (10 atoms, 54 k-points, bands at 86 k-points): 12 s on 16 vCPUs (AMD EPYC).", "BoltzTraP2, band interpolation and Boltzmann transport (10 atoms, 20 bands, 65 irreducible k-points): 9 s on 4 vCPUs (AMD EPYC).", "BoltzTraP2, band interpolation and search for valleys (10 atoms, 20 bands, 65 irreducible k-points): 3 s on 4 vCPUs (AMD EPYC).", "Together these used 5.1 vCPU-minutes."]}}